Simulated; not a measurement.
{"formula": "Na3TcO4", "space_group": "P2/c", "property": "electric field gradients and quadrupole couplings", "method": {"name": "r²SCAN", "program": "dft", "known_error": "In our tests on 74 crystals, none a known magnet or with a U, 83 quadrupole couplings lay typically 10% from the measured ones, but small ones can be far off, and in four salts with nearly degenerate d orbitals Fe's Mössbauer splittings were mostly 1.6 to 3 times too large."}, "notes": ["The gradients are for atoms at rest. Vzz is the tensor's principal value of largest size. A coupling is the size of eQVzz/h, for the isotope's tabulated quadrupole moment Q (Stone, IAEA, INDC(NDS)-0833, 2021). A site's number counts its element's sites in the structure's order.", "The gradients are those of the magnetic state, whose order, uneven filling of the orbitals or slight distortion can give a site a gradient or an asymmetry that the structure's symmetry forbids. Where it makes a site's atoms differ, the largest is given. An NQR line leaves out the hyperfine field of that order, which would split it.", "The remaining notes are on the crystal's structure and ground state.", "r²SCAN can choose the wrong magnetic order, or give one to a crystal that really has none."], "caution": "Some of these results are doubtful; see the notes after them.", "values": {"sites": {"Na1": {"Vzz_1e21_V_per_m2": 1.63, "asymmetry": 0.92, "Vzz_axis": "at 82° to its shortest bond (to O)", "isotope": "23Na", "quadrupole_coupling_size_MHz": 4.09, "highest_NQR_line_MHz": 2.32}, "Na2": {"Vzz_1e21_V_per_m2": -2.16, "asymmetry": 0.09, "Vzz_axis": "towards a neighbouring O", "isotope": "23Na", "quadrupole_coupling_size_MHz": 5.43, "highest_NQR_line_MHz": 2.72}, "Na3": {"Vzz_1e21_V_per_m2": -0.84, "asymmetry": 0.43, "Vzz_axis": "along b", "isotope": "23Na", "quadrupole_coupling_size_MHz": 2.1, "highest_NQR_line_MHz": 1.08}, "Tc": {"Vzz_1e21_V_per_m2": -7.01, "asymmetry": 0.08, "isotope": "99Tc", "quadrupole_coupling_size_MHz": 21.9, "highest_NQR_line_MHz": 3.64}, "O1": {"Vzz_1e21_V_per_m2": -4.35, "asymmetry": 0.84, "isotope": "17O", "quadrupole_coupling_size_MHz": 2.7, "highest_NQR_line_MHz": 0.732}, "O2": {"Vzz_1e21_V_per_m2": -4.18, "asymmetry": 0.99, "isotope": "17O", "quadrupole_coupling_size_MHz": 2.59, "highest_NQR_line_MHz": 0.686}}}, "structure": {"cell": {"a": 5.689, "b": 6.402, "c": 5.425, "beta": 110.07}, "sites": [["Na", "2e", 0, 0.1167, 0.25], ["Na", "2e", 0, 0.6222, 0.25], ["Na", "2f", 0.5, 0.3813, 0.25], ["Tc", "2f", 0.5, 0.8709, 0.25], ["O", "4g", 0.278, 0.3281, 0.5412], ["O", "4g", 0.3039, 0.1038, 1.0037]], "relaxed_in": "r²SCAN", "starting_structure": "a guess, made by putting other elements into another crystal's structure, and relaxing or resizing it with learned potentials"}, "ground_state": {"method": "r²SCAN", "program": "dft", "energy_above_hull_meV_per_atom": 0, "magnetic_order": "ferromagnetic", "kind_of_order_is_decided_in_this_method": false}, "notes_on_the_results": {"notes": ["Where the asymmetry is near 1, Vzz's sign and axis say little.", "The remaining notes are on the crystal's structure and ground state.", "Learned potentials relaxed some other structures of this formula and put them higher, and DFT didn't calculate them, so one may still be lower.", "The magnetic order is undecided, since the lowest states are too close to rank with confidence.", "The gap depends on the order: in r²SCAN and on the same k-points, another state, with opposed spins and no net moment, has a gap of 0.43 eV.", "Without a U, the gap in r²SCAN of a compound with moments on an open d shell can be several times too narrow."]}, "run_times": {"this_property": ["r²SCAN single point with electric field gradients, 2 runs (16 atoms, spin-polarised): 34 s (480 k-points) and 55 s (960 k-points) on 16 vCPUs (AMD EPYC)."]}}